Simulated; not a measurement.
{"formula": "CdSnAs2", "space_group": "I-42d", "property": "surface energy and work function", "of": {"face": "(1 0 1)", "terminations": ["half a plane of Cd, with As at 0.68 Å and Cd at 1.36 Å beneath it as cut", "half a plane of Cd, with As at 0.70 Å and Sn at 1.36 Å beneath it as cut"]}, "method": {"name": "r²SCAN+rVV10 on a slab", "program": "dft", "known_error": "In our r²SCAN tests, work functions were 0.2 eV too low on average and up to 0.7 (37 faces of 16 crystals), and five elements' mean surface energies within 21% of measurement; compounds' are untested."}, "notes": ["The surface stress is rough: in our test on one face of a metal, it went from 0.8 to 1.9 N/m with the mesh and the thickness.", "The cut leaves half of one plane on each side, and a face that ends in a whole plane can have very different values.", "The cut breaks 7.3 Cd–As (2.64 Å) and 2.4 Sn–As (2.61 Å) bonds per nm², for the two new faces together.", "The slab's two sides differ, so its energy and stress are their means, and any pair of numbers is in the order of the terminations.", "The slab is bare and stoichiometric. A learned potential (PET-OMat) chose its cut and starting positions, from which r²SCAN+rVV10 relaxed it, with its middle held. A reconstruction may have been missed, and no other thickness was tried.", "The values leave out spin–orbit coupling."], "caution": "Some of these results are doubtful; see the notes after them.", "structure": {"cell": {"a": 6.115, "c": 11.967}, "sites": [["Cd", "4a", 0, 0, 0], ["Sn", "4b", 0, 0, 0.5], ["As", "8d", 0.2541, 0.25, 0.125]], "relaxed_in": "r²SCAN+rVV10", "starting_structure": "a calculated one from the Materials Project", "slab": {"atoms": 48, "thickness_A": 16.3, "surface_cell": {"a": 7.38, "b": 11.37, "gamma": 101.8}}}, "values": {"mean_surface_energy_J_per_m2": 0.79, "work_function_eV": [4.13, 4.94], "mean_tensile_surface_stress_averaged_over_directions_N_per_m": 0.7, "outer_atoms_move_out_from_slab_middle_A": [{"Cd": -0.94}, {"Cd": -1.03}]}, "ground_state": {"method": "r²SCAN+rVV10", "program": "dft", "energy_above_hull_meV_per_atom": 0, "magnetic_order": "none"}, "notes_on_the_results": {"notes": ["Relaxing forms new As–As bonds of 2.52 Å.", "It moves As atoms by up to 1.4 Å, so the values are of a face that has rearranged, and may no longer end as it was cut.", "Another cut of this face gives 0.82 J/m², as the mean of its two sides.", "Another cut of this face gives 0.74 J/m², as the mean of its two sides.", "Another cut of this face, which the learned potential puts about as low or lower, wasn't calculated to the end or failed a check.", "The remaining notes are on the crystal's structure and ground state.", "The ground state's bands, in r²SCAN+rVV10, touch or overlap only slightly, and that functional can close a real gap."]}, "run_times": {"this_property": ["The learned potential PET-OMat, first guess at the structure, which DFT may not use (8 atoms): 9 s on 4 vCPUs (Intel Xeon).", "The learned potential PET-OMat, screening and relaxations of candidate slabs, 3 runs (at most 112 atoms): from 37 s (1 face) to 5.5 min (13 faces) on 16 vCPUs (AMD EPYC), summing to 6.9 min.", "r²SCAN+rVV10 relaxation in a fixed cell, 7 runs (cell with vacuum): from 8.9 min (24 atoms, 25 k-points, 4 steps) to 74 min (48 atoms, 20 k-points, 23 steps) on 16 vCPUs, summing to 3.5 h.", "r²SCAN+rVV10 single point, 13 runs: from 24 s (8 atoms, 960 k-points) to 24 min (48 atoms, 49 k-points, cell with vacuum) on 16 vCPUs, summing to 98 min.", "r²SCAN+rVV10 single point with band energies, 4 runs (cell with vacuum): from 7.4 min (24 atoms, 64 k-points, bands at 20 k-points) to 26 min (48 atoms, 49 k-points, bands at 20 k-points) on 16 vCPUs, summing to 64 min.", "Together these used 102 vCPU-hours.", "These runs were for 7 cuts of its faces together."]}}